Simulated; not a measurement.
{"formula": "NiInHfS3", "space_group": "P-1", "property": "magnetic ground state among collinear orders", "method": {"name": "r²SCAN", "program": "dft", "known_error": "On metals of V to Ni other than oxides and halides in our tests, it told rightly whether a magnet has a net moment or is an antiferromagnet in 82 of 96, made strong magnets' net moments 14% too large on average, and gave moments to 13 of 22 that have no magnetic order. Its competing phases and elements may have used any of our builds. Put on one zero, their energies agreed within 0.13 meV per atom in nine of ten, but about one magnetic run in fifty ended in another state."}, "notes": ["The moments are spins alone, and a site's is that within a sphere whose radius is about 0.4 of its atom's shortest bond.", "A label such as Ni2 counts that element's sites, in the structure's order.", "The values with spin–orbit coupling rest on a further run, with no atom moved and the spins started along c. All the others leave it out.", "Moments that are too large can reverse the polarisation's sign, as they do in iron.", "In our tests r²SCAN made most magnetic metals' net moments too large, a few by over half. A weak moment can be several times too large, and even a large one may not be real."], "caution": "Some of these results are doubtful; see the notes after them.", "structure": {"cell": {"a": 7.225, "b": 7.25, "c": 9.769, "alpha": 90.01, "beta": 90.41, "gamma": 104.73}, "sites": [["Ni", "2i", 0.0871, 0.0089, 0.2521], ["Ni", "2i", 0.0865, 0.5322, 0.2504], ["In", "2i", 0.4595, 0.1061, 0.7782], ["In", "2i", 0.493, 0.3727, 0.2746], ["Hf", "2i", 0.0003, 0.7521, 0.4932], ["Hf", "2i", 0.0011, 0.2525, 0.9944], ["S", "2i", 0.095, 0.7756, 0.7504], ["S", "2i", 0.1227, 0.2818, 0.7511], ["S", "2i", 0.2477, 0.5623, 0.4513], ["S", "2i", 0.2483, 0.5648, 0.0516], ["S", "2i", 0.2491, 0.0606, 0.0505], ["S", "2i", 0.2501, 0.0634, 0.453]], "relaxed_in": "r²SCAN", "starting_structure": "a calculated one from the Alexandria database"}, "values": {"magnetic_order": "ferromagnetic", "kind_of_order_is_decided_in_this_method": false, "net_moment_μB_per_formula_unit": 1.0, "magnetisation_T": 0.094, "site_moments_μB": {"Ni2": 0.79, "Ni1": 0.77, "S2": 0.06, "S1": 0.13, "S4": 0.04, "S5": 0.03, "S3": 0.03, "S6": 0.03}, "spin_polarisation_at_fermi_level_percent": -93, "with_spin_orbit": {"sizes_of_spin_moments_μB": {"Ni": 0.78}, "net_spin_moment_μB_per_formula_unit": 0.99}, "without_it_on_the_same_k_points": {"sizes_of_spin_moments_μB": {"Ni": 0.78}, "net_spin_moment_μB_per_formula_unit": 1.0}, "list_of_orders": [{"order": "parallel spins", "energy_meV_per_magnetic_atom": 0}, {"order": "spins opposed in none of the Ni–Ni pairs at 3.61 Å, half at 5.05 Å and none at 7.12 Å", "energy_meV_per_magnetic_atom": 2.0}, {"order": "spins opposed in none of the Ni–Ni pairs at 3.61 Å, half at 5.05 Å and all at 7.12 Å", "energy_meV_per_magnetic_atom": 3.5}, {"order": "spins opposed in none of the Ni–Ni pairs at 3.61 Å, all at 5.05 Å and all at 7.12 Å", "energy_meV_per_magnetic_atom": 5.1}, {"order": "spins opposed in all of the Ni–Ni pairs at 3.61 Å, all at 5.05 Å and half at 7.12 Å (0.6 μB on Ni)", "energy_meV_per_magnetic_atom": 26}]}, "ground_state": {"method": "r²SCAN", "program": "dft", "energy_above_hull_meV_per_atom": 105}, "notes_on_the_results": {"notes": ["By their coarse meshes of k-points, the list's energies can be several meV off.", "The polarisation is averaged over about 0.1 eV, and is negative since it favours the minority spin.", "The crystal's relaxation began in space group Cmcm with 12 atoms in the primitive cell, and didn't keep that symmetry.", "The magnetic order is undecided, since the lowest states are too close to rank with confidence. One of them has opposed spins and no net moment, and the values are for another.", "This is the lowest state found from 12 collinear starts. The list's distances and energies, per Ni, are from rougher runs with fewer k-points, on the structure to which parallel spins first relaxed. With the two compared states relaxed and with the full k-points, the best other state (spins opposed in none of the pairs at 3.61 Å, all at 5.05 Å and none at 7.12 Å) lies 0.7 meV per Ni higher. The list leaves out further states, from +12.1 up.", "Parallel spins gain 12.8 meV per Ni by a distortion that changes the crystal's symmetry, to which an opposed order led, and the comparison allows for that.", "The majority spin has a gap of 0.85 eV, with the Fermi level within 0.05 eV of its lower edge.", "The ground state's bands, in r²SCAN, touch or overlap only slightly, and that functional can close a real gap."]}}